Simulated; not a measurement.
{"formula": "Ca2TaN3", "space_group": "Cmc2_1", "property": "effective masses", "method": {"name": "r²SCAN without spin–orbit coupling or phonons, as the bare bands' conductivity masses, averaged over each edge's carriers at 300 K", "program": "The DFT code and BoltzTraP2 26.3.1"}, "notes": ["A carrier's mass is the harmonic mean over directions.", "The distance to the next band is the least at one k-point, among the states within 0.1 eV of the edge.", "Coordinates of k are in the reciprocal axes of the conventional cell.", "The remaining notes are on the crystal's structure and ground state.", "The gap in r²SCAN is typically 20 to 30% too narrow, by our tests.", "With spin–orbit coupling a gap in r²SCAN is usually too narrow, so it needn't be nearer the real one than the gap without."], "caution": "Some of these results are doubtful; see the notes after them.", "values": {"electron_mass_mₑ": 1.4, "electron_masses_by_direction_mₑ": {"along c": 0.88, "along a": 1.4, "along b": 3.0}, "electron_density_of_states_mass_mₑ": 3.2, "effective_density_of_conduction_states_at_300_K_per_cm3": 1.4e+20, "conduction_bottom_at": "near k = (1, 0.25, 0)", "distance_to_the_next_conduction_band_eV": 0.02, "hole_mass_mₑ": 4.4, "hole_masses_by_direction_mₑ": {"along c": 2.6, "along a": 5.1, "along b": 9.7}, "hole_density_of_states_mass_mₑ": 5.8, "effective_density_of_valence_states_at_300_K_per_cm3": 3.5e+20, "valence_top_at": "near k = (0, 0.54, 0)", "distance_to_the_next_valence_band_eV": 0.07}, "structure": {"cell": {"a": 11.342, "b": 6.695, "c": 5.122}, "sites": [["Ca", "8b", 0.1648, 0.1637, 0], ["Ta", "4a", 0, 0.3408, 0.467], ["N", "4a", 0, 0.3747, 0.0877], ["N", "8b", 0.1428, 0.1914, 0.5249]], "relaxed_in": "r²SCAN", "starting_structure": "a calculated one from the Alexandria database"}, "ground_state": {"method": "r²SCAN", "program": "dft", "energy_above_hull_meV_per_atom": 0, "magnetic_order": "none"}, "notes_on_the_results": {"notes": ["HSE06 puts the conduction bottom at Γ, so the electrons' masses may differ from these."], "on_the_method": {"known_error": "We have no test on bands as narrow as its holes', whose masses depend strongly on the functional, and whose real carriers often hop as small polarons, while in our tests the electrons' masses of 12 semiconductors were 8% off HSE06's."}}, "run_times": {"this_property": ["r²SCAN single point with band energies, 3 runs (12 atoms, 48 k-points): from 8 s (bands at 1 k-point) to 28 s (bands at 84 k-points) on 4 vCPUs, summing to 54 s.", "r²SCAN single point with band energies, 4 runs (12 atoms, 48 k-points): from 16 s (bands at 320 k-points) to 27 s (bands at 245 k-points) on 16 vCPUs, summing to 81 s.", "BoltzTraP2, band interpolation and Boltzmann transport (12 atoms, 8 bands, 611 irreducible k-points): 23 s on 4 vCPUs (Intel Xeon).", "Together these used 27 vCPU-minutes."]}}